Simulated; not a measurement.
{"formula": "TiCuZnIn", "space_group": "Pmmm", "property": "magnetic moments under pressure", "method": {"name": "r²SCAN, from cells of slightly less and more volume with the shape and atoms relaxed, at 0 K", "program": "dft", "known_error": "In our tests of r²SCAN on three strongly magnetic metals, the net moment's fall with pressure was within 12% of the measured one in two of them, but three times too small in YFe₂, and in 29 crystals whose d ln m/d ln V was 1 or more, another meta-GGA found no magnetic order in half, and typically differed by a factor of two in the rest."}, "caution": "The crystal's structure or ground state is in some doubt; see the notes after the results.", "structure": {"cell": {"a": 4.011, "b": 3.889, "c": 4.102}, "sites": [["Ti", "1a", 0, 0, 0], ["Cu", "1g", 0, 0.5, 0.5], ["Zn", "1f", 0.5, 0.5, 0], ["In", "1d", 0.5, 0, 0.5]], "relaxed_in": "r²SCAN", "starting_structure": "a calculated one from the Alexandria database"}, "values": {"log_moment_slope_with_log_volume": 1.87, "hydrostatic_bulk_modulus_GPa": 108}, "ground_state": {"method": "r²SCAN", "program": "dft", "energy_above_hull_meV_per_atom": 90, "magnetic_order": "antiferromagnetic"}, "notes_on_the_results": {"notes": ["With 2% less and more volume (steps of 0.02 in ln V), and the shape and atoms relaxed, in the same magnetic order, the pressure changes by +2.26 and −2.06 GPa, which is a bulk modulus of 108 GPa. Each 1% of volume changes a by 0.30%, b by 0.37% and c by 0.33%.", "The integral of the spin density's size, which is 0.31 μB per atom, changes by −3.81% when squeezed and by +3.69% when stretched, so d ln m/d ln V is 1.87.", "The remaining notes are on the crystal's structure and ground state.", "Only some starts reach its moments, and DFT often gives such a metal moments that the real one lacks, so this one's may not be real."]}, "run_times": {"this_property": ["r²SCAN relaxation in a fixed cell, 8 runs (8 atoms, 9×9×9 k-mesh, spin-polarised, 1 step): 20 to 32 s each on 16 vCPUs (Intel Xeon), summing to 3.3 min."]}}